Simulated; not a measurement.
{"formula": "HgF2", "space_group": "Fm-3m", "property": "dielectric response", "method": {"name": "r²SCAN perturbation theory, at 0 K", "program": "our DFT code", "known_error": "In our tests against measurements, in r²SCAN, electronic permittivities of main-group and closed-shell compounds were typically 4% too high (65 crystals), and static ones under 20 were 4% off (85, mostly measured at room temperature)."}, "notes": ["In our tests on crystals that have gaps under 1.5 eV and no Pb or Bi, the electronic permittivity was up to 40% off.", "The indices and the reflectance, at normal incidence, hold well below the gap and above the vibrations, and the polarisability is by Clausius and Mossotti's relation.", "The listed frequencies are harmonic, at Γ and transverse, with each degenerate set given once. Stability away from Γ wasn't calculated.", "The values leave out spin–orbit coupling.", "The remaining notes are on the crystal's structure and ground state.", "The gap of a halide in r²SCAN is typically 25 to 35% too narrow, by our tests.", "With spin–orbit coupling a gap in r²SCAN is usually too narrow, so it needn't be nearer the real one than the gap without."], "caution": "Some of these results are doubtful; see the notes after them.", "values": {"static_permittivity": 10.6, "electronic_permittivity": 3.4, "ionic_permittivity": 7.25, "refractive_index": 1.84, "principal_refractive_indices": [1.844, 1.844, 1.844], "birefringence": 0.0, "reflectance_below_the_gap": 0.088, "electronic_polarisability_Å3_per_formula_unit": 4.53, "static_permittivity_tensor": [[10.6, 0, 0], [0, 10.6, 0], [0, 0, 10.6]], "electronic_permittivity_tensor": [[3.4, 0, 0], [0, 3.4, 0], [0, 0, 3.4]], "born_charges_e": [{"site": "Hg", "mean": 2.72}, {"site": "F", "mean": -1.36}], "infrared_active_frequencies_cm-1": [192], "permittivity_that_each_adds": [7.25], "other_optical_frequencies_cm-1": [243], "highest_polar_longitudinal_frequency_cm-1": 339}, "structure": {"cell": {"a": 5.547}, "sites": [["Hg", "4a", 0, 0, 0], ["F", "8c", 0.25, 0.25, 0.25]], "relaxed_in": "r²SCAN", "starting_structure": "a measured one from the Crystallography Open Database"}, "ground_state": {"method": "r²SCAN", "program": "our DFT code", "energy_above_hull_meV_per_atom": 0, "magnetic_order": "none"}, "repeats": [{"of": "the dielectric response", "report": ["VASP calculated the response to a field from finite fields, and the vibrations at Γ from displacements in r²SCAN, for the crystal as our DFT code relaxed it.", "Electronic permittivity ε∞, with the ions held: 3.41. Well below the gap and above the vibrations, the mean gives a refractive index of 1.845.", "Born charges in e, as means over directions: Hg +2.72, F −1.36.", "Static permittivity, with the ions free and the cell held: 10.7. The ions' part comes from the vibration at 191 cm⁻¹, whose kinetic energy is 84% F and 16% Hg.", "Optical vibrations at Γ, without the longitudinal shift, in cm⁻¹: 191* (×3), 243 (×3). Those marked * are infrared-active. The lowest one's kinetic energy is 84% F and 16% Hg, and the highest one's 100% F. With the field that a long polar wave brings, the highest frequency in any direction is 339 cm⁻¹, and that vibration's kinetic energy is 84% F and 16% Hg.", "VASP's response to a field is on a fixed k-mesh, and unlike our DFT code's has no test of its own error. We set its finite fields up to 2.5 times as strong as those from which VASP warns of tunnelling."]}], "notes_on_the_results": {"notes": ["The least direct gap is only 1.50 eV in r²SCAN, whose gaps are usually too narrow, so the electronic permittivity and the figures that grow with it may be too large. In our tests r²SCAN's ε∞ was 7% above measurement in GaAs, but 29% in Cu₂O, whose band edge has d states.", "The ions' part of the static permittivity comes from the vibration at 192 cm⁻¹, whose kinetic energy is 84% F and 16% Hg.", "The lowest optical vibration's kinetic energy is 84% F and 16% Hg, and the highest one's 100% F.", "The structure's symmetry forbids piezoelectricity."]}, "run_times": {"this_property": ["Our DFT code, r²SCAN DFPT Γ-point phonons, permittivity and Born charges with their ground state (3 atoms, 8×8×8 k-mesh, further k-points of its own for the field's response): 23 s on 4 vCPUs (Intel Xeon)."]}}